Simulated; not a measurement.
{"formula": "Ba3ThSe5S2", "space_group": "Imm2", "property": "point defect", "of": {"defect": "Se vacancy", "site": ["Se", "4d", 0, 0.4046, 0.6177]}, "method": {"name": "r²SCAN+rVV10 supercell at one k-point, searched from several starting structures in PBEsol, corrected for its size, and set against HSE06's band edges", "program": "VASP 6.6.1, with our DFT code for the band edges and the permittivity, and pydefect 0.10.1 for the correction", "known_error": "Seven anion vacancies' levels were 0.6 eV from measured ones on average; formation energies were 0.5 eV off for Schottky and Frenkel pairs, nearly all in halides, and a like calculation of neutral oxygen vacancies was 0.8 eV off."}, "notes": ["The remaining notes are on the crystal's structure and ground state.", "The gap in r²SCAN+rVV10 is typically 20 to 30% too narrow, by our tests."], "caution": "Some of these results are doubtful; see the notes after them.", "values": {"host_band_gap_eV": 2.48, "stable_charges": [0], "further_charges_may_be_stable": true, "transition_levels": [], "formation_energy_with_fermi_level_at_valence_band_top_eV": {"0": 0.64}, "formation_energy_with_fermi_level_in_mid_gap_eV": 0.64, "growth_for_these_energies": {"favours_the_defect": "most", "chemical_potentials_from_elements_at_0_K_eV": {"Se": -0.14}, "in_equilibrium_with": ["the phases into which the crystal would decompose, in its place", "solid BaSe from the Materials Project", "solid BaSe₃ from the Materials Project"]}}, "structure": {"cell": {"a": 5.818, "b": 12.45, "c": 9.342}, "sites": [["Ba", "2a", 0, 0, 0], ["Ba", "4d", 0, 0.2625, 0.2986], ["Th", "2b", 0, 0.5, 0.92], ["Se", "2a", 0, 0, 0.3603], ["Se", "4d", 0, 0.2652, 0.9537], ["Se", "4d", 0, 0.4046, 0.6177], ["S", "4c", 0.3196, 0, 0.7088]], "relaxed_in": "r²SCAN+rVV10", "starting_structure": "a calculated one, made by putting other elements into a structure from the Materials Project or the Crystallography Open Database and relaxing it with the learned potential PET-OMat"}, "ground_state": {"method": "r²SCAN+rVV10", "program": "our DFT code", "energy_above_hull_meV_per_atom": 33, "magnetic_order": "none"}, "notes_on_the_results": {"notes": ["Charges from +2 to −2 were calculated, in a supercell of 55 atoms whose images lie 11.7 Å apart. There, at one mean-value k-point, away from Γ, VASP relaxed eleven defect structures with PBEsol, and then, with r²SCAN+rVV10, the best at each charge that the defect held. A relaxation stops, often at its first step in the second functional, once it is predicted to gain under 4 meV more in the first or 8 meV in the second, and that gain is counted. One that runs out of steps may have up to 50 meV left. The size correction (after Kumagai and Oba) uses a static permittivity of 10.3 to 13.3 by axis. Of three sites it is on the one that is lowest at a charge of 0, by 0.00 and 1.86 eV in PBEsol. Its other charges were started only there, and on another site its levels may differ.", "Aligned by the mean electrostatic potential, HSE06's valence-band top lies 0.29 eV below r²SCAN+rVV10's, and its conduction-band bottom 0.39 eV above r²SCAN+rVV10's, whose gap is 1.80 eV with the supercell's settings. These values leave out spin–orbit coupling, which narrows the ground state's gap by 0.05 eV. Unless it is said below, a deep level stays put while those edges move, so its depth changes by that edge's shift.", "At a charge of 0, its nearest Se (at first 2.37 Å away) moves about 0.6 Å inwards. At a charge of −2, one Se atom nearby moves 1.3 Å, to lie between two empty sites, and then has 1 Th at 2.91 Å and 2 Ba at 3.16 to 3.22 Å.", "These energies put the crystal 33 meV per atom above its competing phases of other formulas, so it is taken as level with them, which narrows the chemical potentials' range or fixes them.", "The following capture's numbers are only for information, and aren't settled, since the energy of one of its two charges isn't. At a charge of −2 the defect can capture a hole from the valence-band top, which frees 1.38 eV. The atoms then move, by 14.4 amu^½ Å in mass-weighted distance, and give 0.62 eV to phonons, so the emission peaks at 0.76 eV. Of that relaxation, 0.06 eV is the correction for the cell's size, mostly for the ions' polarisation beyond it. The motion and its forces are only those within the cell. By the forces that set off that motion, the phonons' mean energy is 13 meV, and so the Huang–Rhys factor is 48. That makes the band 0.21 eV wide at half its height in the cold, and 0.43 eV at 300 K. The two states' parabolas cross 0.23 eV up, which is the classical barrier to capture without light. Any error in HSE06's gap passes into these energies. This capture is at the level (−1/−2), 1.38 eV above the valence-band top and 1.10 eV below the conduction-band bottom. That isn't among the levels above, since the state at a charge of −1 misses being stable by 0.09 eV where it comes nearest. In that state, with one unpaired electron and 87% of the atoms' spin on two Se, one Se atom nearby moves 1.0 Å, to lie between two empty sites, and then has 1 Th at 2.90 Å and 2 Ba at 3.13 Å.", "At a charge of −2, but for the move of the conduction-band bottom to HSE06's, electrons are bound hardly more deeply than in the perfect crystal, if at all, and may lie on the host. So that charge isn't counted. Whether a charge more negative than 0 is stable isn't known, since that turns on an energy that this method can't give.", "These numbers aren't settled, and are only for information. With the Fermi level at the valence-band top, the formation energy came out at 2.21 eV at a charge of −1 and 3.59 eV at −2. Counted from the valence-band top, the runs put the level (0/−2) at 1.47 eV.", "Only the nearest neighbours are listed, so longer bonds may be left out. HSE06 often makes so wide a gap too narrow, by a few tenths of an eV or, in the widest, by over 2 eV, so levels may lie further from one edge or both than is given, and one just inside the true gap may be missed. The edges' error also passes into the formation energies of charged states, and of those with a shallow or localised carrier."]}, "run_times": {"this_property": ["Our DFT code, r²SCAN single point, 2 runs (11 atoms): 14 s (32 k-points) and 29 s (135 k-points) on 4 vCPUs (Intel Xeon).", "Our DFT code, r²SCAN single point with band energies, 4 runs (11 atoms): from 14 s (32 k-points, bands at 17 k-points) to 38 s (32 k-points, bands at 57 k-points) on 4 vCPUs, summing to 93 s.", "Our DFT code, HSE06 single point with band energies (11 atoms, 32 k-points, bands at 2 k-points): 1.9 min on 16 vCPUs (Intel Xeon).", "Our DFT code, r²SCAN DFPT Γ-point phonons, permittivity and Born charges with their ground state (11 atoms, 45 k-points, further k-points of its own for the field's response): 35 s on 16 vCPUs (AMD EPYC).", "pydefect, finite-size charge corrections, 11 runs: 2 to 3 s each on 4 vCPUs, summing to 23 s.", "Its runs, timed or not, include those on the perfect crystal, and any on an element, but not those behind its hull of competing phases."]}}